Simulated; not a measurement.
{"formula": "Nb3V2Si3", "space_group": "P6_3/mcm", "property": "electric field gradients and quadrupole couplings", "method": {"name": "r²SCAN", "program": "dft", "known_error": "In our tests on 74 crystals, 83 quadrupole couplings of various elements lay typically 10% from the measured ones, and within 25% four times in five, though small ones can be far off."}, "notes": ["The gradients are for atoms at rest. Vzz is the tensor's principal value of largest size. A coupling is the size of eQVzz/h, for the isotope's tabulated quadrupole moment Q (Stone, IAEA, INDC(NDS)-0833, 2021)."], "caution": "Some of these results are doubtful; see the notes after them.", "structure": {"cell": {"a": 7.385, "c": 4.983}, "sites": [["Nb", "6g", 0.2462, 0, 0.25], ["V", "4d", "1/3", "2/3", 0], ["Si", "6g", 0.5973, 0, 0.25]], "relaxed_in": "r²SCAN", "starting_structure": "a guess, made by putting other elements into another crystal's structure, and relaxing or resizing it with learned potentials"}, "values": {"sites": {"Nb": {"Vzz_1e21_V_per_m2": 2.0, "asymmetry": 0.22, "Vzz_axis": "at right angles to c (towards a neighbouring Si)", "isotope": "93Nb", "quadrupole_coupling_size_MHz": 15.5, "highest_NQR_line_MHz": 2.57}, "V": {"Vzz_1e21_V_per_m2": -4.27, "asymmetry": 0.0, "isotope": "51V", "quadrupole_coupling_size_MHz": 5.37, "highest_NQR_line_MHz": 1.15}, "Si": {"Vzz_1e21_V_per_m2": 3.47, "asymmetry": 0.3}}}, "ground_state": {"method": "r²SCAN", "program": "dft", "energy_above_hull_meV_per_atom": 20, "magnetic_order": "none"}, "notes_on_the_results": {"notes": ["By Löwdin's projections, Nb's d orbitals hold 4.40 electrons, and dxy + dx²−y² − (dxz + dyz)/2 − dz² is +0.01, with z along the axis of Vzz. These counts move charge from anions to cations, so they compare only between sites with like neighbours, and to about 0.03 electron. A positive imbalance makes Vzz more positive, but uneven p orbitals, which aren't counted, often outweigh it.", "At V and Si, a coarser mesh of k-points may change the gradient by up to a quarter, or by 0.04 × 10²¹ V/m² where it is small."]}, "run_times": {"this_property": ["r²SCAN single point with electric field gradients (16 atoms, 1,053 k-points): 10 s on 16 vCPUs (AMD EPYC).", "r²SCAN single point with electric field gradients (16 atoms, 490 k-points): 23 s on 4 vCPUs (AMD EPYC).", "r²SCAN single point (16 atoms, 490 k-points): 25 s on 4 vCPUs (AMD EPYC).", "Together these used 5.9 vCPU-minutes."]}}